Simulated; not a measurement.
{"formula": "SrP2O6", "space_group": "P2_1", "property": "Bader charges", "method": {"name": "r²SCAN, with Bader's analysis of the density", "program": "our DFT code", "known_error": "In our tests on over 100 crystals, our DFT code's and VASP's mean charges of an element differed by 0.01 e in the median, and by about 0.3 e at most, in perchlorates, where our DFT code's match a calculation with all the electrons."}, "notes": ["Sites are numbered by element in the order of the structure's list, and are given only where an element's atoms differ by 0.05 e or more.", "A Bader charge is not an oxidation state: in a salt it's usually smaller, and in an alloy it also counts how the atoms share the space.", "Our own script averages the atoms' charges, and gives any maximum of the density on a bond between two like atoms of a non-metal or metalloid to those atoms.", "The remaining notes are on the crystal's structure and ground state.", "A real form can lie above another if it is made at high pressure or temperature. DFT can also misrank two forms, as r²SCAN puts rutile above anatase, and hcp Co above bcc.", "The gap in r²SCAN is typically 20 to 30% too narrow, by our tests."], "values": {"mean_charges_e": {"Sr": 1.73, "P": 3.88, "O": -1.58}, "charges_of_unlike_sites_e": {"O1": -1.56, "O2": -1.56, "O3": -1.61, "O4": -1.61, "O5": -1.57, "O6": -1.57, "O7": -1.62, "O8": -1.57, "O9": -1.56, "O10": -1.57, "O11": -1.56, "O12": -1.62, "O13": -1.62, "O14": -1.57, "O15": -1.56, "O16": -1.57, "O17": -1.56, "O18": -1.62, "O19": -1.56, "O20": -1.57, "O21": -1.61, "O22": -1.56, "O23": -1.57, "O24": -1.61}, "mean_basin_volumes_Å3": {"Sr": 17.4, "P": 2.8, "O": 17.3}}, "structure": {"cell": {"a": 7.392, "b": 18.676, "c": 7.394, "beta": 90.05}, "sites": [["Sr", "2a", 0.0071, 0, 0.0074], ["Sr", "2a", 0.0082, 0.374, 0.493], ["Sr", "2a", 0.494, 0.7487, 0.5083], ["Sr", "2a", 0.4945, 0.6237, 0.0084], ["P", "2a", 0.0093, 0.1721, 0.9459], ["P", "2a", 0.0093, 0.2028, 0.5472], ["P", "2a", 0.0551, 0.0477, 0.4891], ["P", "2a", 0.052, 0.3266, 0.0129], ["P", "2a", 0.4544, 0.0776, 0.4863], ["P", "2a", 0.4534, 0.2967, 0.0118], ["P", "2a", 0.4904, 0.422, 0.5482], ["P", "2a", 0.4877, 0.4519, 0.949], ["O", "2a", 0.032, 0.8726, 0.8451], ["O", "2a", 0.032, 0.5009, 0.6498], ["O", "2a", 0.0415, 0.7495, 0.9772], ["O", "2a", 0.041, 0.6243, 0.5216], ["O", "2a", 0.0503, 0.3565, 0.8265], ["O", "2a", 0.0597, 0.0192, 0.6767], ["O", "2a", 0.0808, 0.1893, 0.7476], ["O", "2a", 0.16, 0.7462, 0.4537], ["O", "2a", 0.1657, 0.139, 0.0418], ["O", "2a", 0.1596, 0.6284, 0.0572], ["O", "2a", 0.165, 0.2348, 0.4484], ["O", "2a", 0.2531, 0.0648, 0.4165], ["O", "2a", 0.2523, 0.3103, 0.08], ["O", "2a", 0.3214, 0.8941, 0.4523], ["O", "2a", 0.3283, 0.4828, 0.0437], ["O", "2a", 0.3454, 0.9967, 0.0486], ["O", "2a", 0.3513, 0.3757, 0.4603], ["O", "2a", 0.42, 0.4363, 0.7484], ["O", "2a", 0.4467, 0.6076, 0.6715], ["O", "2a", 0.4571, 0.1224, 0.6535], ["O", "2a", 0.4578, 0.8745, 0.9767], ["O", "2a", 0.46, 0.7508, 0.8475], ["O", "2a", 0.4569, 0.2678, 0.8244], ["O", "2a", 0.4778, 0.4996, 0.4579]], "relaxed_in": "r²SCAN", "starting_structure": "a calculated one from the Materials Project"}, "ground_state": {"method": "r²SCAN", "program": "our DFT code", "energy_above_hull_meV_per_atom": 13, "magnetic_order": "none"}, "notes_on_the_results": {"notes": ["The remaining notes are on the crystal's structure and ground state.", "The crystal lies 13 meV per atom above another structure of this formula, a measured one (COD 8104077) in space group P2_1/c."]}, "run_times": {"this_property": ["Our DFT code, r²SCAN single point with Bader charges (72 atoms, 36 k-points): 1.9 min on 16 vCPUs (AMD EPYC)."]}}